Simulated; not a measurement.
{"formula": "SnV2O6", "space_group": "C2/m", "property": "magnetocrystalline anisotropy and orbital moments", "method": {"name": "r²SCAN with spin–orbit coupling, by second variation with a local stand-in for r²SCAN's exchange–correlation kernel in the spins' response", "program": "dft", "known_error": "On 20 ferromagnetic metals in our tests, given their measured structures and orders, it had the measured easy direction for 15 and the anisotropy constant within a factor of two for 10, but another order can reverse its sign."}, "notes": ["These values belong to the calculated collinear order, which may well not be the real one, and another order would have others.", "The finest k-mesh has 3,600 points, with 66 empty bands and a smearing of 0.1 eV.", "An element's sites are numbered as they come in the structure.", "The remaining notes are on the crystal's structure and ground state.", "Without a U, r²SCAN can turn an insulating oxide or halide with moments into a metal.", "r²SCAN can give a metal moments that are too large, or that the real one lacks, and can choose the wrong order."], "caution": "The crystal's structure or ground state is in some doubt; see the notes after the results.", "values": {"anisotropy_constant_MJ_per_m3": null}, "structure": {"cell": {"a": 9.637, "b": 3.471, "c": 6.721, "beta": 116.88}, "sites": [["Sn", "2a", 0, 0, 0], ["V", "4i", 0.1663, 0, 0.6128], ["O", "4i", 0.0211, 0, 0.7076], ["O", "4i", 0.3024, 0, 0.4269], ["O", "4i", 0.3529, 0, 0.8893]], "relaxed_in": "r²SCAN", "starting_structure": "a calculated one from the Alexandria database"}, "ground_state": {"method": "r²SCAN", "program": "dft", "energy_above_hull_meV_per_atom": 88, "magnetic_order": "ferromagnetic", "kind_of_order_is_decided_in_this_method": false}, "notes_on_the_results": {"notes": ["None of the figures below is given as a value, since it is an oxide or a halide that comes out as a metal, which is often false and then spoils the anisotropy.", "Spin–orbit coupling is added to the collinear state by second variation. In r²SCAN the spin moments within atomic spheres are V 0.76, O2 −0.07 μB. The net spin moment gives μ₀M = 0.23 T.", "The easiest direction comes out as [0.73 0 1]. Spins along [−0.62 0 1] cost 0.0237 meV per magnetic atom more, and along b, the hardest, 0.0262. The barrier between the first two is K = 0.076 MJ/m³, to within about 0.001 from the k-points and their smearing.", "Orbital moments within atomic spheres, in second variation, with the spins along [0.73 0 1] and then along [−0.62 0 1], and positive where parallel to the atom's spin: V −0.015 and −0.019 μB.", "The remaining notes are on the crystal's structure and ground state.", "The magnetic order is undecided, since the lowest states are too close to rank with confidence."]}, "run_times": {"this_property": ["r²SCAN single point with force-theorem magnetic anisotropy, 2 runs (9 atoms, 450 k-points, spin-polarised): 41 s and 2.4 min (3,600-point k-mesh for the non-self-consistent bands) on 16 vCPUs (AMD EPYC).", "pymatgen, Ewald sums of magnetic dipoles: 1 s on 4 vCPUs (Intel Xeon).", "Together these used 49 vCPU-minutes."]}}